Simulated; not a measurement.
{"formula": "Zr4PS5", "space_group": "C2/m", "property": "electron–phonon coupling and superconductivity", "method": {"name": "An attempt at harmonic phonons and their coupling to the electrons by linear response in r²SCAN, without spin–orbit coupling, and then at the isotropic Eliashberg equations, with an assumed μ* of 0.13, the conventional value (arXiv:cond-mat/9604124), which we take at the phonons' root mean square energy", "program": "dft", "known_error": "In our tests, several metals that have been made had an imaginary phonon in PBEsol, and of the 48 that didn't, three had one in r²SCAN."}, "notes": ["The DFT code relaxed the crystal again in r²SCAN, where its volume is the same. Linear response gave its harmonic phonons and their coupling to the electrons, on a mesh that stands for a supercell 11 Å wide. The electrons' smearing of 0.4 eV, with which the phonons were calculated, can hide a weak charge-density wave. For the sums over the Fermi surface, the phonons and their coupling were interpolated onto a much denser mesh."], "caution": "Some of these results are doubtful; see the notes after them.", "values": {"electron_phonon_coupling_lambda": null, "superconducting_temperature_K": null}, "structure": {"cell": {"a": 15.963, "b": 3.687, "c": 7.369, "beta": 102.45}, "sites": [["Zr", "4i", 0.1653, 0, 0.0869], ["Zr", "4i", 0.499, 0, 0.7563], ["P", "2a", 0, 0, 0], ["S", "2c", 0, 0, 0.5], ["S", "4i", 0.3313, 0, 0.1687], ["S", "4i", 0.3348, 0, 0.6742]], "relaxed_in": "r²SCAN", "starting_structure": "a calculated one from the Alexandria database"}, "ground_state": {"method": "r²SCAN", "program": "dft", "energy_above_hull_meV_per_atom": 25, "magnetic_order": "none"}, "notes_on_the_results": {"notes": ["No value is given. In r²SCAN it has an imaginary harmonic phonon, of 6.8i meV at q = (0, 0.4, 0.5) in the reciprocal axes of the cell that is given. The crystal may distort, or be held by its atoms' own motion, or the functional may be wrong. In that phonon, Zr has 91% of the atoms' mean square displacement. That displacement is 62% along b and 38% in the plane of a and c. Of the mean square motion between Zr and its nearest neighbours (S and P), 24% is along the bonds and the rest across them. There were 2 runs, in which the phonons' mesh, the k-points and the Fermi surface's mesh stood for supercells of the following widths. At 11, 33 and 89 Å, some phonons came out imaginary between the calculated wavevectors, and λ was 1.66. At 12, 37 and 98 Å, a calculated phonon was imaginary, at 6.8i meV. The last run that gave numbers is the one at 11, 33 and 89 Å.", "The run's numbers follow all the same. They may be far off.", "Coupling: λ = 1.66, with 0.40 states per eV per atom at r²SCAN's Fermi level. The phonons that couple have a logarithmic mean of 8.9 meV and a root mean square of 14.4 meV, so λ⟨ω²⟩ = 343 meV². That product goes inversely as the mass of the atoms that move, so it weighs light atoms most, and compares the strength of scattering only between crystals of like masses. The highest phonon is 49.8 meV.", "Phonons under 8.0 meV give half of λ. By wavevector, the 21% of the zone that couples most strongly gives half. The three lowest of the 30 branches give 69%. By the atoms that move, Zr gives 1.36, P gives 0.03 and S gives 0.27.", "Transition: the isotropic Eliashberg equations give 13.0 K with an assumed repulsion of μ* = 0.13 at the phonons' root mean square energy, 14.7 K with 0.10 and 11.4 K with 0.16. McMillan's formula gives 11.8 K, and Allen and Dynes's 13.6 K.", "The anisotropic equations, which let the gap vary over the Fermi surface as it can in a clean crystal, and follow the density of states away from the Fermi level, give 13.6 K. At a quarter of that temperature, the middle 90% of the states at the Fermi level have gaps of 1.18 to 2.98 meV, a spread of 71% of their mean. They fall into two groups, with about 10% of the states near 1.18 and the rest near 2.69 meV.", "The coupling makes the electrons 1 + λ = 2.66 times as heavy, and with that their heat capacity over the temperature is γ = 24.98 mJ/(mol K²) per formula unit. The bands alone give a plasma energy of E = 3.4 eV and a Fermi speed of v = 0.48 × 10⁶ m/s, in the mean over directions. Without defects, the London penetration depth is then ħc√(1 + λ)/E = 96 nm. Mitrović's fit gives a superconducting gap of Δ = 2.51 meV for the isotropic transition, and so a coherence length of ħv/(πΔ(1 + λ)) = 15 nm. The isotropic gap and coherence length may be far off in a crystal with two groups of gaps.", "With an eighth of the points on the mesh for the Fermi surface, λ comes out 2% lower, and the transition 0.1 K lower. The full mesh's density of states is within 3% of the converged one. These numbers are from the run at 11, 33 and 89 Å. At q = (0, 0, 0.5), q = (0.5, 0.5, 0), q = (0.5, 0.5, −0.5) and q = (1, 0, 0) in the reciprocal axes of the cell that is given, where a distortion would double the primitive cell, the phonons are merely interpolated, so an instability there could be missed. The usual correction of the interpolated phonons, from a finer mesh of k-points, couldn't be had, so they are interpolated plainly, which can put λ a fifth or more off.", "Its λ is over 1.3, and one so large is often overstated. In our test, three compounds with one got about two to four times the λ that measurements give."]}, "run_times": {"this_property": ["r²SCAN single point (10 atoms, 48 k-points): 11 s on 4 vCPUs (Intel Xeon).", "r²SCAN single point (10 atoms, 450 k-points): 11 s on 16 vCPUs (Intel Xeon).", "r²SCAN relaxation (10 atoms, 200 k-points, 5 steps): 9 s on 16 vCPUs (Intel Xeon).", "r²SCAN DFPT electron–phonon coupling with its ground state, Boltzmann resistivity and Eliashberg equations (10 atoms, 162 k-points, 6-point q-mesh, 3,072-point fine k- and q-mesh): 33 min on 60 vCPUs (Intel Xeon).", "r²SCAN DFPT electron–phonon coupling with its ground state, Boltzmann resistivity and Eliashberg equations, stopped early after an imaginary phonon (10 atoms, 270 k-points, 10-point q-mesh): 3.6 min on 60 vCPUs (Intel Xeon).", "Together these used 37 vCPU-hours."]}}